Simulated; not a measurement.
{"formula": "Tl5OCl2F", "space_group": "Cmc2_1", "property": "electric field gradients and quadrupole couplings", "method": {"name": "r²SCAN+rVV10", "program": "dft", "known_error": "In our tests on 74 crystals, 83 quadrupole couplings of various elements lay typically 10% from the measured ones, and within 25% four times in five, though small ones can be far off."}, "notes": ["The gradients are for atoms at rest. Vzz is the tensor's principal value of largest size. A coupling is the size of eQVzz/h, for the isotope's tabulated quadrupole moment Q (Stone, IAEA, INDC(NDS)-0833, 2021). A site's number counts its element's sites in the structure's order.", "Spin–orbit coupling is left out, which can move the gradients at and beside Tl. In our tests it moved some heavy elements' by next to nothing, and Bi's in Bi₂Se₃ by over half.", "The remaining notes are on the crystal's structure and ground state.", "The gap in r²SCAN+rVV10 is typically 20 to 30% too narrow, by our tests.", "With spin–orbit coupling a gap in r²SCAN+rVV10 is usually too narrow, so it needn't be nearer the real one than the gap without."], "caution": "Some of these results are doubtful; see the notes after them.", "structure": {"cell": {"a": 3.788, "b": 17.367, "c": 14.068}, "sites": [["Tl", "4a", 0, 0.0109, 0], ["Tl", "4a", 0, 0.1412, 0.2042], ["Tl", "4a", 0, 0.1846, 0.6142], ["Tl", "4a", 0, 0.2264, 0.8575], ["Tl", "4a", 0, 0.4602, 0.237], ["O", "4a", 0, 0.2731, 0.218], ["Cl", "4a", 0, 0.3433, 0.5288], ["Cl", "4a", 0, 0.4156, 0.8872], ["F", "4a", 0, 0.077, 0.8402]], "relaxed_in": "r²SCAN+rVV10", "starting_structure": "a calculated one from the Alexandria database"}, "values": {"sites": {"Tl1": {"Vzz_1e21_V_per_m2": -7.74, "asymmetry": 0.72}, "Tl2": {"Vzz_1e21_V_per_m2": -50.5, "asymmetry": 0.18}, "Tl3": {"Vzz_1e21_V_per_m2": 24.2, "asymmetry": 0.2}, "Tl4": {"Vzz_1e21_V_per_m2": 7.0, "asymmetry": 0.8}, "Tl5": {"Vzz_1e21_V_per_m2": -6.2, "asymmetry": 0.99}, "O": {"Vzz_1e21_V_per_m2": -2.6, "asymmetry": 0.06, "isotope": "17O", "quadrupole_coupling_size_MHz": 1.61, "highest_NQR_line_MHz": 0.482}, "Cl1": {"Vzz_1e21_V_per_m2": 3.18, "asymmetry": 0.59, "Vzz_axis": "at 15° to its shortest bond (to Tl)", "isotope": "35Cl", "quadrupole_coupling_size_MHz": 6.28, "highest_NQR_line_MHz": 3.32}, "Cl2": {"Vzz_1e21_V_per_m2": 2.97, "asymmetry": 0.77, "Vzz_axis": "at 40° to its shortest bond (to Tl)", "isotope": "35Cl", "quadrupole_coupling_size_MHz": 5.87, "highest_NQR_line_MHz": 3.21}, "F": {"Vzz_1e21_V_per_m2": -1.6, "asymmetry": 0.01}}}, "ground_state": {"method": "r²SCAN+rVV10", "program": "dft", "energy_above_hull_meV_per_atom": 64, "magnetic_order": "none"}, "notes_on_the_results": {"notes": ["By Löwdin's projections, Cl1's p orbital along the axis of Vzz holds 1.77 electrons, and the two across it 1.82 each on average; Cl2's p orbital along the axis of Vzz holds 1.76 electrons, and the two across it 1.82 each on average. These counts move charge from anions to cations, so they compare only between sites with like neighbours, and to about 0.03 electron. In our tests an imbalance of under 0.2 electron followed the gradient poorly.", "We haven't compared a gradient at Tl1, Tl2, Tl3, Tl4 and Tl5 with measurement, so the known error doesn't cover it.", "Where the asymmetry is near 1, Vzz's sign and axis say little.", "The remaining notes are on the crystal's structure and ground state.", "The crystal's relaxation moved far from the starting structure."]}, "run_times": {"this_property": ["r²SCAN+rVV10 single point with electric field gradients (18 atoms, 96 k-points): 21 s on 16 vCPUs (Intel Xeon).", "r²SCAN+rVV10 single point (18 atoms, 96 k-points): 47 s on 16 vCPUs (Intel Xeon).", "Together these used 18 vCPU-minutes."]}}